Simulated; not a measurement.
{"formula": "SrCa3Al8", "space_group": "R3m", "property": "orbital make-up of the electronic states", "method": {"name": "r²SCAN, with Löwdin's projections of the states", "program": "our DFT code", "known_error": "In our tests on 61 crystals, our DFT code and VASP agreed within 0.05 eV on a centre and 1 point on a share nine times in ten, but another choice of orbitals often changes a share by 10 to 60% of itself, and typically moves a centre by 0.1 eV, or by 0.3 for an early metal's d and 0.7 for a metal's p."}, "notes": ["Our DFT code projects the states on free atoms' orbitals, made orthogonal by Löwdin's method, and our own script averages over energy, so counts and shares are approximate.", "A shell's centre is the mean energy of the middle 80% of its filled states, over all its element's atoms, and its marks are the means around their 10% and 90% points. Its count includes its share of the bonds, so a formally empty shell has one too.", "Energies are from the Fermi level, and states are counted down to −17 eV. A shell may have gaps between its marks, so its centre is a mean and needn't be a level. Weight in a distant band can pull a mark far out, and the centre too.", "Densities of states are of both spins, and are converged to about 5%, except beside narrow peaks and in dips. Those at the Fermi level are averaged over about 0.1 eV, so beside a steep edge they take in its tail.", "The rest of the states lies in shells that aren't named, such as most elements' outer s, or in no orbital, as between the atoms. Most metals' empty p shells aren't projected on, so their neighbours' counts and shares take in part of that weight.", "The empty d shells of Sr and Ca are projected on for the shares, and not for the counts.", "The d shells of Sr and Ca are wide enough to take in part of the neighbours' states, so their weight at the Fermi level can be too high."], "values": {"filled_shells": {"Al 3p": {"electrons_per_atom": 2.5, "centre_eV": -2.7, "lower_mark_eV": -6.6, "upper_mark_eV": -0.5}}, "states_at_the_fermi_level_per_eV_per_atom": 0.43, "mean_states_per_eV_per_atom_in_ranges_from_the_fermi_level": {"−1.5 to 0 eV": 0.48, "−0.3 to 0 eV": 0.53, "0 to 0.3 eV": 0.39, "0 to 1.5 eV": 0.37}, "shares_at_the_fermi_level_percent": {"Al 3p": 53, "Ca 3d": 22, "Sr 4d": 8, "the rest": 17}, "states_at_the_fermi_level_per_eV_per_atom_of_its_element": {"Sr 4d": 0.43, "Ca 3d": 0.38, "Al 3p": 0.34}}, "structure": {"cell": {"a": 5.697, "c": 27.899}, "sites": [["Sr", "3a", 0, 0, 0], ["Ca", "3a", 0, 0, 0.1255], ["Ca", "3a", 0, 0, 0.5001], ["Ca", "3a", 0, 0, 0.6243], ["Al", "3a", 0, 0, 0.3124], ["Al", "3a", 0, 0, 0.8125], ["Al", "9b", 0.1663, 0.8337, 0.3971], ["Al", "9b", 0.1672, 0.8328, 0.8946]], "relaxed_in": "r²SCAN", "starting_structure": "a calculated one from the Alexandria database"}, "ground_state": {"method": "r²SCAN", "program": "our DFT code", "energy_above_hull_meV_per_atom": 11, "magnetic_order": "none"}, "notes_on_the_results": {"notes": ["Within 1.5 eV of the Fermi level the density of states, per eV and atom and averaged over about 0.1 eV, is highest (0.55) at +0.65 eV. It stays above half of that from −2.73 to +0.97 eV, which reaches beyond those 1.5 eV. Within 1.5 eV of the Fermi level it is lowest (0.21) at +1.10 eV."]}, "run_times": {"this_property": ["Our DFT code, r²SCAN single point with density of states, 2 runs (12 atoms, 7×7×7 k-mesh, 14×14×14 k-mesh for the density of states): 35 to 51 s each on 16 vCPUs (AMD EPYC).", "Of these, the runs added for the analysis of the shells (methods run: r²SCAN) used 9.3 vCPU-minutes.", "Of these, the runs added for the analysis of the Fermi level (methods run: r²SCAN) used 14 vCPU-minutes.", "A calculation may also rest on runs that weren't added for it."]}}